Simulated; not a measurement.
{"formula": "NiTiWO6", "space_group": "P-31c", "property": "magnetic ground state among collinear orders", "method": {"name": "r²SCAN+U (U = 2.4 eV on Ni, 1.4 eV on Ti and 3 eV on W)", "program": "dft", "known_error": "On oxides and halides with a U in our tests, it told rightly whether a magnet has a net moment or is an antiferromagnet in 158 of 184, missed measured ordered moments by 0.3 μB on average, and gave an order to 10 of 11 that really have none. Its competing phases and elements may have used any of our builds. Put on one zero, their energies agreed within 0.13 meV per atom in nine of ten, but about one magnetic run in fifty ended in another state."}, "notes": ["The moments are spins alone, and a site's is that within a sphere whose radius is about 0.4 of its atom's shortest bond.", "The values with spin–orbit coupling rest on a further run, with no atom moved and the spins started along c. All the others leave it out.", "In our tests on oxides of divalent Mn or Ni, the gap in r²SCAN with a U was mostly too narrow, by up to 1.8 eV."], "caution": "Some of these results are doubtful; see the notes after them.", "values": {"magnetic_order": "antiferromagnetic", "kind_of_order_is_decided_in_this_method": true, "net_moment_μB_per_formula_unit": 0.0, "site_moments_μB": {"Ni": [1.74, -1.74]}, "with_spin_orbit": {"sizes_of_spin_moments_μB": {"Ni": 1.73}}, "without_it_on_the_same_k_points": {"sizes_of_spin_moments_μB": {"Ni": 1.74}}, "list_of_orders": [{"order": "the ground state's order (spins opposed in all of the Ni–Ni pairs at 4.41 Å and none at 5.04 Å)", "energy_meV_per_magnetic_atom": -5.3}, {"order": "spins opposed in none of the Ni–Ni pairs at 4.41 Å and 2/3 at 5.04 Å", "energy_meV_per_magnetic_atom": -4.2}, {"order": "spins opposed in half of the Ni–Ni pairs at 4.41 Å and 2/3 at 5.04 Å", "energy_meV_per_magnetic_atom": -3.3}, {"order": "spins opposed in half of the Ni–Ni pairs at 4.41 Å and none at 5.04 Å", "energy_meV_per_magnetic_atom": -2.7}, {"order": "parallel spins", "energy_meV_per_magnetic_atom": 0}]}, "structure": {"cell": {"a": 5.035, "c": 8.81}, "sites": [["Ni", "2b", 0, 0, 0], ["Ti", "2c", "1/3", "2/3", 0.25], ["W", "2d", "2/3", "1/3", 0.25], ["O", "12i", 0.0061, 0.3534, 0.6326]], "relaxed_in": "r²SCAN+U (U = 2.4 eV on Ni, 1.4 eV on Ti and 3 eV on W)", "starting_structure": "a calculated one from the Alexandria database"}, "ground_state": {"method": "r²SCAN+U", "program": "dft", "energy_above_hull_meV_per_atom": 91}, "notes_on_the_results": {"notes": ["By their coarse meshes of k-points, the list's energies can be several meV off.", "Spins are opposed in all of the Ni–Ni pairs at 4.41 Å and in none at 5.04 Å. The spins form alternating (001) layers, 4.4 Å apart.", "This is the lowest state found from eight collinear starts. The list's distances and energies, per Ni, are from rougher runs with fewer k-points, on the structure relaxed from parallel spins. With the full k-points, and relaxed only where that promised a gain, this state lies 5.3 meV per Ni below parallel spins. Relaxing this order promised next to no gain, so its structure is the one to which the parallel start relaxed. The list leaves out further states, from −2.5 up."]}}